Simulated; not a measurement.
{"title": "Diffusion of Sc through IrO₂, by Ir vacancies", "series": ["Guests in IrO₂, on the Ir site", "Sc in conducting borides, oxides and phosphides, on a metal's site"], "method": "Plane-wave PAW DFT in our DFT code, in a neutral periodic cell of the ideal crystal, of fixed size, at 0 K, with no zero-point energy or spin–orbit coupling. The learned potentials PET-MAD-S 1.6 and PET-OMat-S 1.0 proposed starting structures, and give none of the values. r²SCAN relaxed them with quicker settings: a 2×2×2 k-mesh, a smearing of 0.2 eV, coarser grids, larger cores for a host's late metals, and plane waves that fade out around 390 eV. r²SCAN's energies are single points at those structures, on a 5×5×5 mesh (interpolated from a coarser one) with that cutoff at 570 eV and a search for lower electronic and magnetic states, and are extrapolated from a smearing of 0.1 eV to none. PBEsol, RPBE and optB86b-vdW gave single points on the coarse mesh, with spin only where r²SCAN has moments and with those structures stretched to each one's own lattice, and take r²SCAN's correction for the mesh.", "search": "As the barrier was high, each potential led a search of its own. In the one that is kept, the potential found 23 forms and tried 245 paths between them. Over both, r²SCAN made 53 relaxations, screened the saddles that could matter by single points, and made 54 climbing-image elastic bands, from bent starts. No saddle's vibrations were calculated. The search allows one vacancy, within 5.7 Å of the guest, and at most one host atom on a wrong site, so it leaves out clusters of vacancies. This is diffusion through the perfect lattice, while in a real film grain boundaries are often much faster.", "definitions": "The migration barrier is the highest saddle of the lowest path found on which the guest can travel without end, over the defect's lowest form. The pair has to travel as a whole, so the vacancy must also get round the guest, or leave it and come back. A binding energy is positive where the two attract. The activation energies are the highest saddle over the lone guest on its site, with and without the cost of making the vacancy, and hold at low temperature while few guests are paired. But where a vacancy costs less than the binding energy, most guests on these sites are paired in equilibrium, so the one with equilibrium vacancies counts from the pair, and equals the migration barrier. Clusters aren't allowed for. A guest that prefers another sort of site has to pay that difference too. A removed host atom goes to a reservoir at either of two limits. Each is where the host meets that pure element (face-centred cubic Ir; O₂ gas) or, if that comes first, where the other element's vacancies cost nothing. Each method has its own limits, which are named as in r²SCAN. These are outer bounds, which ignore antisites, the host's other compounds and any that the guest would form. A relaxation volume is by how much the defect would swell the crystal at a fixed shape (which the bulk modulus also assumes), and directions are on the conventional cell's three axes.", "known_errors": "Against measurements, the main method's activation energies with equilibrium vacancies, taken at a pure element's chemical potential or midway between the two and not at these records' narrower limits, were 51% off on average (2.25 eV, and at worst 101% too high, for Mo in MoSi₂) for 10 cases in TiC, ZrC, NbC, NiAl, MoSi₂, TiSi₂, CoSi₂ and TiN, and 9 were too high. That misses our mark for the values. The other functionals erred alike. The cell's size and the search's limits explain a part. The rest, which wasn't tested, is probably that real samples are off stoichiometry, and diffuse by clusters of defects or along boundaries. So diffusion in a real film may be many decades faster. The barrier wasn't checked apart from the other terms. In tests, a final mesh 1.6 times as dense moved 9 barriers by 0.01 eV on average (0.4% of their size, and 0.03 eV at most), and 21 vacancies' formation energies by 0.03 eV on average (1.4% of their size, and 0.13 eV at most). Cells of twice the size moved 14 barriers by 0.09 eV on average (3.0% of their size, and 0.39 eV at most), and 12 vacancies' formation energies by 0.07 eV on average (2.3% of their size, and 0.29 eV at most). VASP in our DFT code's place moved 7 barriers by 0.01 eV on average (0.3% of their size, and 0.02 eV at most), and 4 vacancies' formation energies by 0.01 eV on average (0.3% of their size, and 0.02 eV at most). The search can miss a lower path or form. Of 53 routes that a test searched again, twice as hard and with other potentials, 4 ended with a saddle or a resting form over 0.1 eV lower, and 2 with one that much higher, by up to 23% of the barrier. Binding energies are less sure in proportion. The denser mesh moved 7 of them by 0.03 eV on average (9% of their size, and 0.06 eV at most), and the larger cells moved 10 by 0.04 eV (10%, and 0.14 eV at most).", "doubts": ["Some of these results are doubtful; see the notes after them."], "host": {"name": "IrO₂", "structure": "rutile", "space_group": "P4_2/mnm (136)", "r²SCAN lattice constants, Å": [4.488, 4.488, 3.161], "r²SCAN bulk modulus, GPa": 305, "supercell": "144 sites, at least 12.69 Å from their images", "formation energy, eV per atom": {"r²SCAN": -0.95, "PBEsol": -0.88, "RPBE": -0.61, "optB86b-vdW": -0.95}, "r²SCAN mean Bader charges, e": {"Ir": 1.86, "O": -0.93}, "r²SCAN chemical potentials, in eV from the pure elements'": {"Ir-rich": {"Ir": 0.0, "O": -1.43}, "O-rich": {"Ir": -2.86, "O": 0.0}}}, "values": {"migration barrier, eV": {"r²SCAN": 4.49, "PBEsol": 4.37, "RPBE": 3.88, "optB86b-vdW": 4.25}, "vacancy's formation energy, eV": {"against pure Ir": {"r²SCAN": 3.88, "PBEsol": 2.99, "RPBE": 2.2, "optB86b-vdW": 3.08}, "Ir-rich": {"r²SCAN": 3.88, "PBEsol": 2.99, "RPBE": 2.2, "optB86b-vdW": 3.08}, "O-rich": {"r²SCAN": 1.02, "PBEsol": 0.34, "RPBE": 0.38, "optB86b-vdW": 0.24}}, "activation energy with equilibrium vacancies, eV": {"Ir-rich": {"r²SCAN": 8.35, "PBEsol": 7.34, "RPBE": 6.07, "optB86b-vdW": 7.31}, "O-rich": {"r²SCAN": 5.49, "PBEsol": 4.69, "RPBE": 4.24, "optB86b-vdW": 4.48}}, "binding energy of the lowest pair, eV": {"r²SCAN": 0.02, "PBEsol": 0.02, "RPBE": 0.02, "optB86b-vdW": 0.02}, "activation energy at a fixed concentration of vacancies, eV": {"r²SCAN": 4.47, "PBEsol": 4.35, "RPBE": 3.86, "optB86b-vdW": 4.24}, "r²SCAN binding energy of a pair 5.71 Å apart, eV": 0.01, "the path's highest hop that moves the guest": {"in which": "the guest moves 2.24 Å", "its top over the lowest pair, eV": {"r²SCAN": 2.39, "PBEsol": 2.18, "RPBE": 2.08, "optB86b-vdW": 2.2}}, "directions": "That barrier is for travel along [1 -1 0] or any equivalent. A vacancy that goes further than 5.7 Å from the guest wasn't tried, and might open more directions at that barrier.", "migration barrier within the (0 0 1) plane or any equivalent (an upper bound), eV": {"r²SCAN": 4.88, "PBEsol": 4.65, "RPBE": 4.34, "optB86b-vdW": 4.51}, "migration barrier in all three dimensions (an upper bound), eV": {"r²SCAN": 5.17, "PBEsol": 4.93, "RPBE": 4.39, "optB86b-vdW": 4.78}, "agreement": "r²SCAN, PBEsol, RPBE and optB86b-vdW put the migration barrier from 3.88 to 4.49 eV, a spread of 14% of r²SCAN's value."}, "rates": {"about": "Each is log₁₀ of a rate in s⁻¹, as ν exp(−E/kT) with that functional's energy. ν is 5.6 THz, the frequency in a sine-shaped well of the limiting hop's r²SCAN height, length and mass. That leaves out the entropy and the number of equivalent hops, which can add two or more decades, and an error of 0.1 eV is 0.75 decades at 400 °C.", "one pair's passages over the highest saddle": {"100 °C": {"r²SCAN": -47.9, "PBEsol": -46.3, "RPBE": -39.7, "optB86b-vdW": -44.7}, "400 °C": {"r²SCAN": -20.9, "PBEsol": -20.0, "RPBE": -16.3, "optB86b-vdW": -19.1}, "800 °C": {"r²SCAN": -8.3, "PBEsol": -7.8, "RPBE": -5.5, "optB86b-vdW": -7.2}}}, "the lowest form, in r²SCAN": {"form": "The guest is on a site of Ir, 0.0 Å from its centre. Empty site: Ir (5.5 Å from the guest).", "guest's nearest atoms' distances, Å": {"O": [2.03, 2.03, 2.06, 2.06, 2.07, 2.07]}, "guest's Bader charge, e": 2.13, "guest's Bader volume, Å³": 8.0, "guest's moment, μB": 0.0, "relaxation volume, Å³": -0.1, "atoms around the guest (x y z from it, Å)": "O -1.43 -1.44 0.00; O 1.45 1.43 0.00; O -0.88 0.89 -1.63; O 0.89 -0.89 1.63; O 0.89 -0.89 -1.64; O -0.90 0.88 1.64; Ir 0.00 0.00 3.16; Ir 0.00 0.00 -3.17; O -1.39 3.10 0.02; O -3.10 1.39 -0.01; O 3.10 -1.39 0.00; O 1.39 -3.10 -0.01"}, "the highest saddle, in r²SCAN": {"on a hop in which": "an atom of Ir moves 1.91 Å", "that atom's nearest atoms' distances, Å": {"O": [1.77, 1.93, 1.97, 2.15]}, "guest's nearest atoms' distances, Å": {"O": [1.98, 1.99, 2.04, 2.06, 2.08, 2.13]}, "guest's Bader charge, e": 2.11, "guest's Bader volume, Å³": 8.0, "guest's moment, μB": 0.0, "relaxation volume, Å³": 3.7, "atoms around the guest (x y z from it, Å)": "O -1.49 1.31 -0.05; O 0.88 0.76 1.62; O 1.25 -1.61 0.05; O 0.85 0.75 -1.71; O -0.95 -0.99 1.57; O -0.85 -1.08 -1.63; Ir 0.70 -2.57 -1.54; Ir -0.03 -0.16 3.12; Ir -0.05 -0.11 -3.24; O 1.35 2.95 -0.05; O 3.09 1.25 -0.06; Ir 2.25 2.12 1.55; O -1.39 -3.18 -0.09; Ir 2.23 2.11 -1.65; Ir -2.32 2.12 1.53; O -3.14 -1.54 -0.05"}, "path": {"about": "Energies here are r²SCAN's with the quicker settings, over form A, which is the lowest with the final ones. These hops can be repeated without end, and each round advances the guest by 3.17 Å along [1 -1 0] on average.", "forms": {"A": {"energy, eV": 0.0, "form": "The guest is on a site of Ir, 0.0 Å from its centre. Empty site: Ir (5.5 Å from the guest)."}, "B": {"energy, eV": 0.05, "form": "The guest is on a site of Ir, 0.01 Å from its centre. Empty site: Ir (4.5 Å from the guest)."}, "C": {"energy, eV": 2.07, "form": "The guest lies off the sites, 1.63 Å from the nearest. Empty sites: Ir (2.2 Å from the guest), Ir (2.2 Å from the guest)."}, "D": {"energy, eV": 4.27, "form": "The guest is on a site of Ir, 0.19 Å from its centre. Empty or shared sites: Ir (3.6 Å from the guest), Ir (4.7 Å from the guest). An atom of Ir (3.0 Å from the guest) lies off the sites, 1.82 Å from an atom of O."}, "E": {"energy, eV": 2.21, "form": "The guest is on a site of Ir, 0.06 Å from its centre. Empty or shared sites: Ir (3.5 Å from the guest), Ir (4.5 Å from the guest). An atom of Ir (3.7 Å from the guest) lies off the sites, 1.85 Å from an atom of O."}, "F": {"energy, eV": 0.4, "form": "The guest is on a site of Ir, 0.08 Å from its centre. Empty site: Ir (3.5 Å from the guest)."}}, "hops": [{"from": "B", "to": "C", "in which": "the guest moves 2.24 Å", "top, eV": 2.39}, {"from": "C", "to": "B", "in which": "the guest moves 2.24 Å", "top, eV": 2.39}, {"from": "B", "to": "D", "in which": "an atom of Ir moves 1.91 Å", "top, eV": 4.59}, {"from": "D", "to": "E", "in which": "an atom of Ir moves 1.81 Å", "top, eV": 4.43}, {"from": "E", "to": "F", "in which": "an atom of Ir moves 1.21 Å", "top, eV": 2.88}, {"from": "F", "to": "E", "in which": "an atom of Ir moves 1.21 Å", "top, eV": 2.88}, {"from": "E", "to": "D", "in which": "an atom of Ir moves 1.81 Å", "top, eV": 4.43}, {"from": "D", "to": "B", "in which": "an atom of Ir moves 1.91 Å", "top, eV": 4.59}]}, "notes_on_the_results": {"doubts": ["The final run for the highest saddle fell 0.11 eV into another electronic or magnetic state, and the atoms weren't relaxed again.", "The final run for another saddle fell 0.05 eV into another electronic or magnetic state, and the atoms weren't relaxed again."]}, "run_times": ["r²SCAN relaxation of the perfect supercell, in our DFT code (144 atoms): 59 s on 16 vCPUs (AMD EPYC).", "r²SCAN single points at the full cutoff, on the fine mesh with a search for lower electronic states, and on the coarse mesh, in our DFT code, 2 runs (143 to 144 atoms): 539 to 2,387 s each on 32 vCPUs (AMD EPYC).", "single points in PBEsol, RPBE, optB86b-vdW, in our DFT code, 2 runs (143 to 144 atoms): 159 to 240 s each on 8 vCPUs (AMD EPYC).", "relaxations of a reference crystal or molecule in each functional, in our DFT code, 8 runs (1 to 6 atoms): 8 to 46 s each on 8 vCPUs (AMD EPYC).", "a search for forms and paths with the learned potential PET-MAD-S 1.6, which only proposes structures (143 atoms): 3,943 s on 8 vCPUs (Intel Xeon).", "a stretch of the search for the lowest path, which is many r²SCAN relaxations and elastic bands, in our DFT code, 2 runs (143 atoms): 886 to 1,143 s each on one H100.", "a search for forms and paths with the learned potential PET-OMat-S 1.0, which only proposes structures (143 atoms): 3,782 s on 8 vCPUs (Intel Xeon).", "r²SCAN single points at the full cutoff, on the fine mesh with a search for lower electronic states, and on the coarse mesh, in our DFT code, 9 runs (143 to 144 atoms): 53 to 255 s each on one H100.", "single points in PBEsol, RPBE, optB86b-vdW, in our DFT code, 2 runs (143 to 144 atoms): 13 to 236 s each on one H100.", "a search for single sites' forms with the learned potential PET-MAD-S 1.6, which only proposes structures, 2 runs (143 to 144 atoms): 136 to 1,328 s each on 4 vCPUs (AMD EPYC).", "r²SCAN relaxations of one site, in our DFT code, 2 runs (143 to 144 atoms): 71 to 102 s each on 8 vCPUs (AMD EPYC, AMD EPYC 9755)."]}